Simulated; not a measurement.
{"formula": "Au3Cd", "space_group": "I4/mmm", "property": "Mössbauer parameters", "of": {"nucleus": "197Au"}, "method": {"name": "r²SCAN", "program": "dft", "known_error": "Those of linear gold(I) were 11 to 38% too small, and those of square-planar gold(III) up to 1.9 mm/s off, most of all where the measured one is near zero."}, "notes": ["Spin–orbit coupling is left out, which can move the gradients at and beside Au. In our tests it moved some heavy elements' by next to nothing, and Bi's in Bi₂Se₃ by over half."], "caution": "Some of these results are doubtful; see the notes after them.", "structure": {"cell": {"a": 4.16, "c": 16.678}, "sites": [["Au", "4c", 0, 0.5, 0], ["Au", "4d", 0, 0.5, 0.25], ["Au", "4e", 0, 0, 0.1226], ["Cd", "4e", 0, 0, 0.373]], "relaxed_in": "r²SCAN", "starting_structure": "a calculated one from the Open Quantum Materials Database"}, "values": {"sites": {"Au1": {"isomer_shift_mm_per_s": null, "quadrupole_splitting_mm_per_s": -0.89, "Vzz_1e21_V_per_m2": -8.36, "asymmetry": 0.17, "Vzz_axis": "at right angles to c"}, "Au2": {"isomer_shift_mm_per_s": null, "quadrupole_splitting_mm_per_s": 0.34, "Vzz_1e21_V_per_m2": 3.23, "asymmetry": 0, "Vzz_axis": "along c"}, "Au3": {"isomer_shift_mm_per_s": null, "quadrupole_splitting_mm_per_s": -0.87, "Vzz_1e21_V_per_m2": -8.16, "asymmetry": 0, "Vzz_axis": "along c"}}}, "ground_state": {"method": "r²SCAN", "program": "dft", "energy_above_hull_meV_per_atom": 0, "magnetic_order": "none"}, "notes_on_the_results": {"notes": ["The parameters are for atoms at rest. Velocities are for the γ ray of 77.3 keV. The splitting has the sign of eQVzz, for the ground level's tabulated quadrupole moment Q of +547 mb (Stone, IAEA, INDC(NDS)-0833, 2021). A site's number counts its element's sites in the structure's order.", "At Au1 the isomer shift comes out as +0.18 mm/s.", "At Au1, a coarser mesh of k-points changes the quadrupole splitting by 0.05 mm/s.", "At Au2 the isomer shift comes out as +0.10 mm/s.", "At Au2, a coarser mesh of k-points changes the quadrupole splitting by 0.03 mm/s.", "At Au3 the isomer shift comes out as +0.07 mm/s.", "By Löwdin's projections in the DFT code, Au1's d orbitals hold 9.79 electrons, and dxy + dx²−y² − (dxz + dyz)/2 − dz² is +0.02, with z along the axis of Vzz; Au2's d orbitals hold 9.80 electrons, and dxy + dx²−y² − (dxz + dyz)/2 − dz² is −0.01, with z along the axis of Vzz; Au3's d orbitals hold 9.80 electrons, and dxy + dx²−y² − (dxz + dyz)/2 − dz² is +0.01, with z along the axis of Vzz. These counts move charge from anions to cations, so they compare only between sites with like neighbours, and to about 0.03 electron. A positive imbalance makes Vzz more positive, but uneven p orbitals, which aren't counted, often outweigh it.", "The isomer shift is against a source in Pt, from the density at the nucleus by a straight line that is fitted to the measured shifts of 12 sites. It misses those by nearly a fifth of their range, so the shift isn't given as a value."]}, "run_times": {"this_property": ["r²SCAN single point with electric field gradients (8 atoms, 3,087 k-points): 2.2 min on 4 vCPUs (Intel Xeon).", "r²SCAN single point with electric field gradients on a coarser k-mesh as a check (8 atoms, 1,600 k-points): 38 s on 4 vCPUs (Intel Xeon).", "r²SCAN single point (8 atoms, 576 k-points): 20 s on 4 vCPUs (AMD EPYC).", "Together these used 13 vCPU-minutes."]}}